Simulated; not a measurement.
{"material": "amorphous Si₆₀Al₄₀ oxide", "family": "silicate, aluminate and oxynitride glasses", "design": {"Al": 40, "Mg": 0, "Sr": 0, "La": 0, "Y": 0, "Sc": 0, "Ta": 0, "Ti": 0, "nitrogen": 0}, "nominal_atomic_percent": {"Si": 21.43, "Al": 14.29, "O": 64.29}, "method": "A learned potential (a NEP fitted to r²SCAN) cooled 16 melts of about 401 atoms from 3800 K at 7 K/ps in LAMMPS. Anions were kept from pairing in the melts, and any percentage of N in the name is of the anions. The densities and neighbours are the potential's, at 300 K, over the 16 that stayed amorphous. The mean coordination counts the anions around a cation, which lie within 2.4 Å of Al and 2.1 Å of Si. The neighbours are counted in the same way. The rest are means over small cells, which the potential quenched faster. r²SCAN in the DFT code relaxed the atoms without spin, in a cell whose volume the potential had set, and HSE06 was run on the result. A gap lies between a cell's highest filled and lowest empty levels at Γ, so tail and defect states count. The formation energy is from the elements' crystals and O₂ and N₂ molecules, with no correction. The quench is many orders of magnitude faster than any real melt's, and the glass has no hydrogen or pores, so a deposited film may be denser or lighter. This composition may crystallise or unmix when it is really melted.", "check_against_measurements": {"summary": "This method's density was compared with 56 measurements on bulk silicate, aluminate and oxynitride glasses, of which 23 were new after the potential's last refit. It was 4% low on average and 11% low at worst, in the only glass with Ta, and a change between two glasses was off by 3.7% (root mean square). Only one glass had Ti, and every one with nitrogen also had Mg, Sr, Sc, Y or La. The number density is the same quantity over the known mean mass, so it has the same errors. No deposited film was compared, and nor was any gap, formation energy or coordination number.", "properties": {"density": {"bar": "met", "least_change_taken_as_resolved": "8%"}, "number density": {"bar": "met", "least_change_taken_as_resolved": "8%"}}}, "density_g_per_cm3": {"mean": 2.384, "standard_error": 0.009}, "atoms_per_nm3": {"mean": 71.23, "standard_error": 0.262}, "mean_coordination": {"mean": 4.099, "standard_error": 0.007}, "formation_energy_ev_per_atom": {"mean": -2.957, "standard_error": 0.007}, "r2scan_gap_ev": {"mean": 4.636, "standard_error": 0.048}, "hse06_gap_ev": {"mean": 5.74, "standard_error": 0.055}, "each_glass_density_g_per_cm3": [2.352, 2.459, 2.405, 2.432, 2.375, 2.383, 2.391, 2.415, 2.331, 2.359, 2.35, 2.339, 2.362, 2.406, 2.404, 2.385], "neighbours": {"Al": {"O": {"number": 4.242, "distance_angstrom": 1.807}}, "Si": {"O": {"number": 4.003, "distance_angstrom": 1.629}}}, "small_cells": {"asked": 6, "relaxed": 6, "with_hse06": 6, "whose_relaxation_ended_early": 0, "with_crystalline_order": 0}, "run_times": ["a learned potential's quench at 7 K/ps in LAMMPS, 4 melts to a run, 4 runs (398 to 403 atoms): 3,095 to 5,134 s each on 4 vCPUs (AMD EPYC).", "a learned potential's quench of 6 small cells in LAMMPS (81 atoms): 292 s on 4 vCPUs (AMD EPYC).", "r²SCAN relaxation, 6 runs (81 to 84 atoms): 27 to 117 s each on 16 vCPUs (Intel Xeon).", "r²SCAN single point, 6 runs (81 to 84 atoms): 7 to 15 s each on 16 vCPUs (AMD EPYC, Intel Xeon).", "HSE06 single point, 6 runs (81 to 84 atoms): 15 to 70 s each on 16 vCPUs (AMD EPYC, Intel Xeon)."]}